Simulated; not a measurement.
{"formula": "BaV2F7", "space_group": "P2_1/c", "property": "relaxed structure and formation energy", "method": {"name": "r²SCAN+U (U = 1 eV on V)", "program": "dft", "known_error": "On oxides and halides with a U in our tests, it missed measured formation enthalpies by 0.03 eV per atom and volumes by 1% on average. Its competing phases and elements may have used any of our builds. Put on one zero, their energies agreed within 0.13 meV per atom in nine of ten, but about one magnetic run in fifty ended in another state."}, "notes": ["A learned potential took the relaxation's first steps, and DFT finished it. No distortion of lower symmetry was looked for, except any that an order of spins or orbitals brings, so the crystal may be unstable against one.", "The hull is built from a list of measured and predicted phases of these elements, in the same method. Most of those were relaxed by a learned potential and then loosely by DFT, which in a few left the potential's cell as it was.", "The energies of the metals with a U, and of O₂, F₂ and Cl₂, each have a shift that is fitted to measured formation enthalpies.", "In our tests on fluorides of Cr and Co, the method favoured the metal's higher valence by about 0.2 eV per metal atom, which bears on the energy above the hull.", "A label such as V1 counts that element's sites, in the structure's order.", "The formation energy is relative to bcc Ba, V's fitted energy and F₂'s fitted energy.", "Our list of phases has no other structure of this formula, so none was compared.", "In our tests on five chlorides and bromides, the gap in r²SCAN with a U was up to 1.5 eV too narrow. We have tested no fluoride, whose gap may be several eV too narrow.", "r²SCAN+U can choose the wrong magnetic order, or give one to a crystal that really has none."], "caution": "Some of these results are doubtful; see the notes after them.", "structure": {"cell": {"a": 5.52, "b": 10.979, "c": 9.029, "beta": 94.79}, "sites": [["Ba", "4e", 0.2279, 0.1657, 0.0355], ["V", "4e", 0.1747, 0.5652, 0.1202], ["V", "4e", 0.3143, 0.619, 0.7396], ["F", "4e", 0.0098, 0.5138, 0.7176], ["F", "4e", 0.1153, 0.7342, 0.211], ["F", "4e", 0.1443, 0.0958, 0.5057], ["F", "4e", 0.296, 0.5944, 0.526], ["F", "4e", 0.3409, 0.6447, 0.9525], ["F", "4e", 0.3866, 0.2137, 0.7738], ["F", "4e", 0.4988, 0.5313, 0.2409]], "relaxed_in": "r²SCAN+U (U = 1 eV on V)", "before_relaxation": {"source": "a guess, made by putting other elements into another crystal's structure, and relaxing or resizing it with learned potentials", "space_group": "P2_1/c", "cell": {"a": 5.49, "b": 11.021, "c": 9.191, "beta": 94.87}, "sites": [["Ba", "4e", 0.246, 0.1635, 0.0335], ["V", "4e", 0.1701, 0.5697, 0.1153], ["V", "4e", 0.3177, 0.6173, 0.7414], ["F", "4e", 0.0217, 0.5065, 0.7301], ["F", "4e", 0.1165, 0.734, 0.206], ["F", "4e", 0.1459, 0.0927, 0.5101], ["F", "4e", 0.2959, 0.5847, 0.5286], ["F", "4e", 0.3406, 0.6508, 0.9549], ["F", "4e", 0.384, 0.2133, 0.7729], ["F", "4e", 0.4801, 0.5321, 0.236]]}}, "values": {"formation_energy_eV_per_atom": -3.487, "energy_above_hull_meV_per_atom": 0, "band_gap_eV": 0.19, "gap_is_direct": true, "least_direct_gap_eV": 0.19, "density_g_per_cm3": 4.53, "volume_Å3_per_atom": 13.63, "magnetic_order": "ferromagnetic", "kind_of_order_is_decided_in_this_method": false, "net_moment_μB_per_formula_unit": 5.0, "dimensions_of_bonding": 3, "is_polar": false, "nearest_neighbours_Å": {"V–F": 1.94, "Ba–F": 2.61}, "neighbours": {"Ba": "12 F at 2.61 to 3.18 Å [distorted BaF₁₂ anticuboctahedron; 2 more F at 3.78 to 3.83 Å]", "V1": "6 F at 2.03 to 2.07 Å [VF₆ octahedron, angles 80 to 98°]", "V2": "6 F at 1.94 to 2.04 Å [VF₆ octahedron, angles 81 to 100°]", "F1 and F2": "2 V at 1.96 to 2.07 Å (129 to 133° apart) and 2 Ba at 2.89 to 3.18 Å", "F3": "2 V at 2.04 and 2.05 Å (100° apart) and 1 Ba at 2.67 Å", "F4": "1 V at 1.94 Å and 3 Ba (1 at 2.84, 1 at 2.88 and 1 at 3.00 Å)", "F5 and F7": "2 V at 1.94 to 2.05 Å (129 to 133° apart) and 1 Ba at 2.83 to 3.16 Å", "F6": "1 V at 1.96 Å and 2 Ba at 2.61 and 2.64 Å"}, "shortest_distances_of_other_pairs_Å": {"V–V": 3.13, "Ba–V": 3.64}, "lowest_mixture_of_other_formulas": [{"formula": "BaVF5", "space_group": "P2_12_12_1", "share_of_atoms": 0.7, "formation_energy_eV_per_atom": -3.684, "structure_is_by_analogy": true}, {"formula": "VF2", "space_group": "P4_2/mnm", "share_of_atoms": 0.3, "formation_energy_eV_per_atom": -2.998, "structure_is_from": "the Materials Project"}], "energy_above_that_mixture_meV_per_atom": -9}, "notes_on_the_results": {"notes": ["Through its 12 F, Ba shares faces with 1 Ba and 2 V, edges with 3 Ba and 4 V, and corners with 2 Ba and 5 V. Through its 6 F, V1 shares edges with 2 Ba and 1 V, and corners with 4 Ba and 4 V (V–F–V 129 to 133°). Through its 6 F, V2 shares faces with 2 Ba, edges with 2 Ba, and corners with 1 Ba and 4 V (V–F–V 129 to 133°).", "The relaxed crystal is itself among the listed phases, one built by analogy with a form of BaFe₂F₇.", "The magnetic order is undecided, since the lowest states are too close to rank with confidence.", "The gap depends on the order: in r²SCAN+U and on the same k-points, another state, with opposed spins and no net moment, has a gap that is 0.09 eV wider.", "Occupations of the d shells' natural orbitals, out of 1 for each spin, with U = 1 eV on V: V1, majority 0.99, 0.97, 0.86, 0.13, 0.12 and minority 0.11 × 2, 0.04 × 3; V2, majority 0.99 × 2, 0.30, 0.20, 0.17 and minority 0.17, 0.15, 0.08, 0.06 × 2.", "The electrons with a U may settle in several states, and this is the lowest that a search found in this cell.", "The band gap is direct, at a point near k = (0.42, 0, −0.17). Both edges of the gap belong to the majority spin. The valence bands are as high at the zone-boundary point k = (0.5, 0, 0), to within 0.01 eV. The conduction bands are as low at a point near k = (0.22, 0, 0.22), to within 0.01 eV. Here k is in the reciprocal axes of the conventional cell."]}, "run_times": {"relaxation_and_ground_state": ["The learned potential PET-OMat, first guess at the structure, which DFT may not use (40 atoms): 12 s on 4 vCPUs (AMD EPYC).", "r²SCAN+U single point, 28 runs: from 7 s (40 atoms, 12 k-points, spin-polarised, light settings) to 6.7 min (80 atoms, 24 k-points, spin-polarised, light settings) on 16 vCPUs, summing to 34 min.", "r²SCAN+U search for the lowest filling of the orbitals, 2 runs (40 atoms, 6 k-points, spin-polarised, light settings): 83 s to 13 min each on 4 vCPUs (Intel Xeon).", "r²SCAN+U relaxation, 2 runs (40 atoms, 40 k-points, spin-polarised): 84 s (7 steps) and 1.9 min (10 steps) on 16 vCPUs.", "r²SCAN+U single point with band energies, 2 runs (40 atoms, 72 k-points, spin-polarised): 72 s (bands at 101 k-points) and 2.0 min (bands at 23 k-points) on 16 vCPUs.", "Together these used 12 vCPU-hours."]}}